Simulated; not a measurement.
{"formula": "C12H36Cl2MoP4", "space_group": "I-42m", "property": "band gap", "method": {"name": "HSE06, without phonons or spin–orbit coupling", "program": "dft", "known_error": "In our one test on a magnet of a 4d or 5d metal HSE06's gap was about 2 eV wider than the measured one, and in 44 magnetic insulators of 3d metals it missed by 0.7 eV on average."}, "notes": ["The least direct gap is taken within one spin.", "Excitations within a partly filled d shell can absorb light far below this gap.", "Coordinates of k are in the reciprocal axes of the conventional cell.", "The remaining notes are on the crystal's structure and ground state.", "r²SCAN+rVV10 can choose the wrong magnetic order, or give one to a crystal that really has none."], "caution": "The crystal's structure or ground state is in some doubt; see the notes after the results.", "values": {"band_gap_eV": 2.5, "gap_type": "indirect, but nearly direct", "valence_top_at": "Γ", "conduction_bottom_at": "zone-boundary point k = (0.5, 0.5, 0)", "least_direct_gap_eV": 2.53, "least_direct_gap_at": "zone-boundary point k = (0.5, 0.5, 0)"}, "structure": {"cell": {"a": 9.385, "c": 11.92}, "sites": [["Mo", "2a", 0, 0, 0], ["C", "8i", 0.2283, 0.2283, 0.4163], ["C", "16j", 0.1293, 0.3378, 0.1197], ["P", "8i", 0.1846, 0.1846, 0.0348], ["H", "8i", 0.1496, 0.1496, 0.4437], ["H", "16j", 0.056, 0.4047, 0.0725], ["H", "16j", 0.0738, 0.2981, 0.1938], ["H", "16j", 0.0988, 0.2786, 0.6454], ["H", "16j", 0.1758, 0.3083, 0.3646], ["Cl", "4e", 0, 0, 0.2081]], "relaxed_in": "r²SCAN+rVV10", "starting_structure": "a calculated one from the Materials Project"}, "ground_state": {"method": "r²SCAN+rVV10", "program": "dft", "energy_above_hull_meV_per_atom": 42, "band_gap_eV": 1.64, "magnetic_order": "ferromagnetic", "kind_of_order_is_decided_in_this_method": false}, "notes_on_the_results": {"notes": ["Both edges belong to the minority spin.", "The remaining notes are on the crystal's structure and ground state.", "The magnetic order is undecided, since the lowest states are too close to rank with confidence. The spins lie 8.9 Å or more apart and hardly couple, so they would be paramagnetic at all but the lowest temperatures.", "The gap depends on the order: in r²SCAN+rVV10 and on the same k-points, another state, with opposed spins and no net moment, has a gap that is 0.08 eV wider."]}, "run_times": {"this_property": ["HSE06 single point with band energies (55 atoms, 16 k-points, bands at 2 k-points, spin-polarised): 65 s on 16 vCPUs (AMD EPYC)."]}}